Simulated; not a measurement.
{"formula": "RbCrI3", "space_group": "C2/c", "property": "refractive index and optical absorption", "method": {"name": "r²SCAN+U+rVV10 by independent particles, moved to HSE06's gap, without excitons, local fields, phonons or spin–orbit coupling", "program": "dft", "known_error": "We have no test on magnets, and in our tests on 54 other crystals with direct gaps over 1.2 eV, it missed the refractive index measured below the gap by 3% on average."}, "notes": ["The onsets share the error of HSE06's gap. In our tests on 44 magnetic insulators of 3d metals, HSE06 missed the measured gap, mostly an edge of absorption, by 0.7 eV on average, and was usually too wide.", "Coordinates of k are in the reciprocal axes of the conventional cell.", "The remaining notes are on the crystal's structure and ground state.", "A real form can lie above another if it is made at high pressure or temperature. DFT can also misrank two forms, as r²SCAN puts rutile above anatase, and hcp Co above bcc.", "In our tests on five chlorides and bromides, the gap in r²SCAN with a U was up to 1.5 eV too narrow.", "r²SCAN+U+rVV10 can choose the wrong magnetic order, or give one to a crystal that really has none."], "caution": "Some of these results are doubtful; see the notes after them.", "values": {"refractive_index_at_long_wavelengths": 1.97, "electronic_permittivity": 3.88, "refractive_index_at_589_nm": 2.06, "refractive_index_at_589_nm_by_polarisation": {"at 40° from c": 2.0, "along b": 2.06, "at 34° from a": 2.12}, "birefringence_at_long_wavelengths": 0.084, "birefringence_at_589_nm": 0.122, "abbe_number": null, "onset_of_direct_absorption_at_1_per_μm_eV": 2.42, "onset_above_band_gap_eV": 0.08, "onset_of_direct_absorption_at_10_per_μm_eV": 3.62, "direct_absorption_at_589_nm_per_μm": 0, "efficiency_of_an_ideal_solar_cell_0.5_μm_thick_by_direct_absorption_percent": 8.9}, "structure": {"cell": {"a": 13.615, "b": 7.961, "c": 14.181, "beta": 96.84}, "sites": [["Rb", "8f", 0.1607, 0.4783, 0.3681], ["Cr", "4a", 0, 0, 0], ["Cr", "4e", 0, 0.9689, 0.25], ["I", "8f", 0.0832, 0.2173, 0.1439], ["I", "8f", 0.088, 0.2726, 0.6474], ["I", "8f", 0.1713, 0.0138, 0.9144]], "relaxed_in": "r²SCAN+U+rVV10 (U = 1 eV on Cr)", "starting_structure": "a measured one from the Crystallography Open Database"}, "ground_state": {"method": "r²SCAN+U+rVV10", "program": "dft", "energy_above_hull_meV_per_atom": 16, "magnetic_order": "ferrimagnetic"}, "notes_on_the_results": {"notes": ["Every transition is moved up by 1.30 eV, which makes the least direct gap 2.42 eV, as in HSE06. The band gap in HSE06 is 2.34 eV, and without a phonon or the flip of a spin nothing is absorbed between the two.", "The transition across r²SCAN+U+rVV10's least direct gap, at a point near k = (0.03, 0.43, 0.11), is weak: its Kane energy 2|p|²/m is 0.03 eV, as a mean over polarisations. Several states lie at each end, and the Kane energy is summed over those at one end. The first transition at that point whose mean Kane energy is 1 eV or more lies 2.75 eV higher.", "Some polarisation reaches 1 per μm at 2.42 eV, but from 2.87 to 3.43 eV none does, and only at 3.47 eV do they all. The first polarisation lies at 4° from a and the last at 48° from c, 53° apart. In between, the strongest absorption falls back to 0.00 per μm, at 3.11 eV.", "Up to 9 eV, the mean ε₂, smoothed by 0.1 eV, has peaks of 0.46 at 2.6 eV, 1.6 at 3.8 eV and 3.9 at 6.3 eV.", "The mean index rises by 0.0587 from 656 to 486 nm, for an Abbe number of 18.1, which doesn't count, since the crystal absorbs at or near those wavelengths.", "Sunlight (AM1.5G) offers 8.3 mA/cm² above the band gap of 2.34 eV, of which a film 500 nm thick on a mirror, with no reflection at its front, absorbs 4.8 by direct transitions. With only the radiative loss of a perfect absorber with that gap, a film's efficiency would be 8.9%. That is as uncertain as the absorption near the edge.", "The shift exceeds the gap that it corrects, so the strength of the absorption near the edge is uncertain. Where that absorption is strong, the index is uncertain too, even at long wavelengths. In a magnet one shift for all transitions is crude, and those within an ion's own shell, which colour many such crystals, are missing. If p, d or f levels of I form a band edge, spin–orbit coupling mixes them, which can brighten a weak or forbidden transition, though not one that parity forbids, and can shrink the spread between polarisations.", "A weaker band lies below the main absorption, and the onset at 1 per μm may be either's.", "The remaining notes are on the crystal's structure and ground state.", "The crystal's relaxation began in space group C2 with 20 atoms in the primitive cell, and ended within 0.03 Å of the higher symmetry of space group C2/c.", "The crystal lies 16 meV per atom above another structure of this formula, one from our own calculations in space group P2_1/c.", "Its opposed Cr moments are equal, as in an antiferromagnet, and it counts as ferrimagnetic only because no symmetry relates their sites."]}, "run_times": {"this_property": ["HSE06 single point with band energies (20 atoms, 15 k-points, bands at 7 k-points, spin-polarised): 2.1 min on 32 vCPUs (AMD EPYC).", "r²SCAN+U+rVV10 single point with independent-particle optics (20 atoms, 72 k-points, 296 bands, k·p interpolation between the k-points, spin-polarised): 5.2 min on 16 vCPUs (AMD EPYC).", "r²SCAN+U+rVV10 single point with independent-particle optics (20 atoms, 72 k-points, 1 k-point for the optics, 55 empty bands, spin-polarised): 4.2 min on 16 vCPUs (AMD EPYC).", "Together these used 3.6 vCPU-hours."]}}